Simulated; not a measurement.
{"formula": "VCo2Zn", "space_group": "P4/mmm", "property": "magnetocrystalline anisotropy and orbital moments", "method": {"name": "r²SCAN with spin–orbit coupling, in the projected form, by second variation, summed by tetrahedra", "program": "dft", "known_error": "On 20 ferromagnetic metals in our tests, given their measured structures and orders, it had the measured easy direction for 16 and the anisotropy constant within a factor of two for 10, but another order can reverse its sign. r²SCAN has no unique form for spins that can tilt. On 60 random magnets with small cells, in the DFT code but with smearing, older PAW data and coarser k-meshes, the spin–orbit part in its multicollinear form, which we trust less, differed from the projected form's by a median of 21%, and had the other sign for 6. In the projected form, second variation came within 10% of self-consistent runs for 56 of the 58 of those that had both."}, "notes": ["The anisotropy is for 0 K, and includes the dipolar energy. We haven't tested the orbital moments against measurements.", "The remaining notes are on the crystal's structure and ground state.", "r²SCAN puts the magnetic metals Cr, Fe and Co too low in energy beside many of their compounds, so one that has been made can seem unstable, most of all where that element is among its competing phases.", "r²SCAN can give a metal moments that are too large, or that the real one lacks, and can choose the wrong order."], "caution": "The crystal's structure or ground state is in some doubt; see the notes after the results.", "structure": {"cell": {"a": 2.862, "c": 5.765}, "sites": [["V", "1a", 0, 0, 0], ["Co", "2h", 0.5, 0.5, 0.237], ["Zn", "1b", 0, 0, 0.5]], "relaxed_in": "r²SCAN", "starting_structure": "a calculated one from the Open Quantum Materials Database"}, "values": {"anisotropy_constant_MJ_per_m3": -0.21, "anisotropy_energy_meV_per_magnetic_atom": -0.031, "easy_plane_at_right_angles_to": "c", "direction_is_clear_of_the_k_point_error": true, "orbital_moments_μB": {"spins along c": {"Co": 0.049}, "spins along b": {"Co": 0.046}}}, "ground_state": {"method": "r²SCAN", "program": "dft", "energy_above_hull_meV_per_atom": 42, "magnetic_order": "antiferromagnetic"}, "notes_on_the_results": {"notes": ["In the calculated order, spins are parallel out to 2.73 Å, and opposed in half of the Co–Co pairs at 2.86 Å and in none at 3.03 Å. The real crystal's pattern can be another.", "Spin–orbit coupling is added to the collinear state by second variation. In r²SCAN the spin moments within atomic spheres are Co ±1.31 μB.", "The spins lie in the plane at right angles to c. Along c they cost 0.0308 meV per magnetic atom more, so K = −0.209 MJ/m³, to within about 0.014 from the k-points and how they are summed. The order has less symmetry than the crystal, and this is for the domain whose spins are reversed by the shortest step along b and kept by that along a.", "In meV per magnetic atom, the energy along b less that along c is made of −0.053 from spin–orbit coupling in second variation with smearing, −0.001 from removing the smearing and +0.023 from the dipolar fields between the atoms (without a sample's shape). Half the change in each element's spin–orbit energy is V −0.006, Co −0.027, Zn −0.019. That splits what two elements cause together equally between them, and would add up to the first part if second order were exact.", "Orbital moments are means over a site's atoms, projected on orthogonalised (Löwdin) atomic orbitals, in second variation, and positive where parallel to the atom's spin.", "The dipolar part is summed over the spin density of the run without spin–orbit coupling. It leaves out each atom's field on itself, taking an atom to be all the points that lie nearest to it. With touching spheres as the atoms, it would be +0.022 meV per magnetic atom, in place of +0.023.", "In its projected form, r²SCAN sees the spin density only along the direction that is being tested, so a tilt of the spins away from that direction has no exchange field.", "The finest k-mesh has 4,000 points. The directions' energies are summed on it by tetrahedra, which have no smearing but converge more slowly with the k-mesh. The density, the spin and orbital moments and the elements' shares have a Gaussian smearing of 0.1 eV. The PAW data and the cutoff, of 561 eV, are the defaults of the DFT code.", "The remaining notes are on the crystal's structure and ground state.", "The crystal lies 42 meV per atom above another structure of this formula, one from the Materials Project in space group Fm-3m.", "In its magnetic order, a distortion strains the crystal by up to 2.0%, which is averaged out in the structure that is given."]}, "run_times": {"this_property": ["r²SCAN single point (8 atoms, 500 k-points, spin-polarised): 35 s on 4 vCPUs (Intel Xeon).", "NumPy and SciPy, dipolar sum over the spin density: 4 s on 4 vCPUs (Intel Xeon).", "r²SCAN single point with force-theorem magnetic anisotropy, continued from the converged state (8 atoms, 500 k-points, 4,000-point k-mesh for the non-self-consistent bands, spin-polarised): 5.4 min on 4 vCPUs (Intel Xeon).", "Together these used 24 vCPU-minutes."]}}